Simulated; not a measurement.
{"formula": "CuMn2(PO4)3", "space_group": "P-1", "property": "phonon spectrum", "method": {"name": "harmonic phonons by finite displacements in r²SCAN+U", "program": "The DFT code for the forces and phonopy 4.13 for the interpolation, with our own scripts for the force constants and sums", "known_error": "In our tests of r²SCAN on magnetic insulators, mostly with a U, the highest optical frequency at Γ, without any longitudinal shift, was typically 1% from the measured one and at worst 35% (17 crystals), and the entropy, which lacks the spins' part, up to 22% too low (4)."}, "notes": ["The force constants are from frozen waves at 8 distinct wavevectors, on a superlattice that is at least 16 Å across.", "The LO–TO splitting is from Born charges and ε∞ found by perturbation theory with PBEsol+U, on the crystal as relaxed in PBEsol+U, with a U of 7 eV on Cu and 3.9 eV on Mn, so the longitudinal modes and the highest frequency are less sure than the rest.", "The optical frequencies at Γ are without the shift of the longitudinal modes.", "The sums over the modes are given whether or not the crystal survives to each temperature, and leave out anharmonicity, thermal expansion and the spins' part.", "The forces are those of its calculated ferrimagnetic order at 0 K.", "An instability between the calculated wavevectors could be missed, as could a weak one to a uniform strain.", "The Debye temperature is that of a Debye spectrum with the same mean frequency, and can lie far from the usual one, which rests on the sound waves.", "The dispersion's lines are in the reciprocal axes of the conventional cell, and run from Γ up to the wave that doubles the primitive cell. A point with * is interpolated, which is least sure for the lowest branches, and can make a real mode imaginary. At ζ = 0 the longitudinal modes have their shift for that direction. Only the lowest and the highest modes are listed, and … stands for the rest.", "Wavevectors q are in the reciprocal axes of the conventional cell.", "The remaining notes are on the crystal's structure and ground state.", "r²SCAN binds monovalent Cu in oxides too weakly against divalent Cu and the metal, by about 0.1 eV for each Cu atom in our test against measurement. So it makes Cu₂O unstable against CuO and Cu, though the real one is stable.", "r²SCAN+U can choose the wrong magnetic order, or give one to a crystal that really has none.", "With a U, an order of the d orbitals can distort a crystal far more than it really does."], "caution": "Some of these results are doubtful; see the notes after them.", "values": {"has_imaginary_modes": false, "highest_frequency_cm-1": 1242, "optical_frequencies_at_gamma_cm-1": [71, 84, 91, 99, 105, 114, 114, 125, 134, 143, 146, 152, 157, 159, 165, 169, 179, 184, 191, 196, 200, 202, 210, 213, 218, 224, 230, 234, 254, 254, 262, 263, 263, 274, 275, 288, 292, 301, 307, 317, 331, 339, 348, 352, 355, 366, 378, 388, 391, 392, 399, 411, 413, 431, 433, 437, 442, 450, 456, 462, 475, 491, 491, 509, 511, 529, 531, 539, 540, 549, 559, 566, 569, 596, 609, 622, 634, 645, 646, 670, 683, 827, 833, 893, 899, 947, 957, 974, 1002, 1015, 1026, 1034, 1035, 1048, 1050, 1059, 1060, 1079, 1109, 1129, 1133, 1144, 1154, 1178, 1201], "highest_longitudinal_frequency_at_gamma_cm-1": 1242, "frequencies_at_zone_boundary_cm-1": {"q = (0, 1/2, 1/2)": [30, 73, 76, 81, 83, 84, 95, 105, 107, 115, 122, 130, 130, 139, 140, 156, 160, 163, 171, 172, 182, 190, 191, 194, 205, 209, 217, 220, 233, 235, 245, 245, 257, 259, 266, 268, 278, 281, 288, 289, 303, 307, 309, 339, 340, 354, 355, 359, 364, 376, 377, 380, 399, 406, 413, 416, 424, 436, 442, 447, 452, 461, 468, 471, 489, 498, 508, 518, 523, 536, 540, 541, 556, 565, 575, 581, 588, 591, 632, 645, 651, 652, 664, 672, 827, 851, 890, 910, 940, 981, 994, 1001, 1017, 1018, 1036, 1042, 1053, 1054, 1065, 1067, 1091, 1124, 1125, 1138, 1141, 1172, 1195, 1200], "q = (0, 1/2, 0)": [41, 58, 67, 78, 80, 86, 94, 101, 101, 119, 121, 128, 135, 144, 146, 147, 161, 166, 176, 178, 180, 186, 191, 203, 206, 215, 217, 219, 226, 239, 239, 245, 247, 256, 272, 274, 277, 282, 288, 291, 296, 301, 326, 333, 342, 349, 349, 356, 370, 374, 386, 390, 399, 401, 411, 415, 433, 433, 441, 441, 457, 459, 470, 475, 489, 495, 509, 517, 523, 537, 542, 546, 556, 558, 566, 582, 586, 588, 633, 648, 651, 655, 662, 674, 828, 832, 899, 904, 948, 973, 992, 1008, 1017, 1024, 1034, 1035, 1049, 1057, 1063, 1071, 1090, 1104, 1121, 1146, 1152, 1175, 1188, 1220], "q = (1/2, 1/2, 1/2)": [47, 71, 83, 84, 85, 93, 104, 106, 116, 116, 123, 124, 128, 136, 143, 148, 151, 155, 163, 172, 180, 189, 189, 197, 203, 205, 216, 218, 230, 232, 235, 254, 255, 262, 269, 271, 274, 282, 291, 297, 311, 320, 324, 329, 338, 344, 352, 362, 364, 380, 385, 388, 398, 403, 418, 420, 421, 425, 434, 435, 443, 459, 465, 472, 493, 499, 511, 525, 526, 529, 533, 545, 547, 561, 563, 582, 601, 606, 627, 636, 649, 654, 670, 671, 838, 841, 897, 898, 943, 977, 994, 995, 1024, 1024, 1029, 1036, 1051, 1055, 1066, 1066, 1084, 1102, 1119, 1131, 1155, 1176, 1187, 1229], "q = (1/2, 0, 0)": [58, 70, 72, 81, 83, 90, 102, 103, 113, 130, 130, 139, 142, 146, 151, 157, 158, 173, 174, 181, 182, 184, 187, 198, 199, 208, 211, 213, 224, 235, 239, 244, 250, 254, 261, 271, 272, 274, 281, 289, 297, 297, 313, 327, 351, 352, 355, 360, 366, 374, 379, 398, 400, 413, 415, 416, 428, 428, 436, 441, 461, 461, 464, 470, 493, 496, 516, 520, 528, 530, 537, 539, 555, 562, 567, 582, 593, 598, 634, 645, 654, 656, 661, 674, 827, 831, 887, 909, 946, 960, 993, 1009, 1020, 1022, 1039, 1040, 1049, 1055, 1057, 1070, 1079, 1103, 1122, 1128, 1149, 1157, 1209, 1232], "q = (1/2, 0, 1/2)": [58, 74, 77, 81, 93, 97, 104, 105, 114, 116, 117, 129, 131, 140, 142, 148, 156, 158, 169, 177, 177, 189, 192, 198, 210, 210, 219, 226, 226, 235, 242, 250, 254, 257, 259, 265, 271, 282, 283, 292, 297, 307, 310, 324, 336, 356, 361, 364, 372, 372, 381, 391, 401, 409, 410, 420, 422, 425, 444, 444, 452, 456, 464, 472, 488, 497, 518, 523, 526, 529, 533, 539, 556, 562, 573, 578, 587, 590, 634, 645, 650, 658, 670, 670, 837, 842, 892, 899, 953, 955, 995, 1010, 1023, 1025, 1038, 1038, 1054, 1054, 1062, 1063, 1099, 1103, 1127, 1132, 1140, 1178, 1200, 1208], "q = (1/2, 1/2, 0)": [60, 67, 73, 86, 95, 101, 102, 105, 109, 116, 119, 123, 129, 130, 142, 147, 151, 162, 165, 174, 177, 186, 188, 196, 197, 208, 209, 221, 228, 232, 247, 247, 260, 264, 267, 275, 277, 283, 289, 300, 301, 315, 319, 340, 340, 347, 355, 365, 365, 370, 381, 386, 399, 404, 408, 416, 426, 428, 431, 445, 450, 461, 462, 469, 492, 493, 511, 518, 530, 531, 543, 549, 553, 562, 567, 574, 594, 609, 624, 637, 652, 660, 662, 670, 827, 833, 891, 909, 951, 974, 980, 994, 1026, 1028, 1030, 1038, 1055, 1056, 1062, 1071, 1099, 1102, 1116, 1132, 1141, 1178, 1203, 1217], "q = (0, 0, 1/2)": [62, 66, 72, 79, 81, 90, 93, 98, 109, 111, 118, 123, 129, 137, 142, 148, 158, 160, 167, 176, 183, 183, 196, 199, 202, 209, 212, 228, 230, 242, 246, 255, 255, 263, 267, 273, 274, 282, 288, 299, 309, 315, 319, 326, 338, 339, 353, 367, 368, 376, 381, 385, 399, 404, 413, 419, 422, 435, 444, 445, 446, 454, 455, 471, 493, 496, 502, 518, 528, 534, 541, 541, 549, 559, 571, 580, 602, 603, 632, 637, 646, 658, 663, 671, 826, 858, 888, 906, 950, 954, 976, 1002, 1020, 1027, 1028, 1046, 1048, 1057, 1062, 1063, 1082, 1126, 1129, 1145, 1146, 1154, 1182, 1233]}, "dispersion_cm-1": {"(ζ, 0, 0)": {"ζ = 0": [0, 0, 0, 71, 84, 92, 99, 105, 114, 115, 125, 134, 144, 146, 152, 157, 160, "…", 1139, 1151, 1154, 1178, 1241], "ζ = 1/4*": [34, 43, 68, 79, 84, 94, 97, 105, 111, 115, 128, 134, 139, 146, 152, "…", 1130, 1146, 1162, 1191, 1239], "ζ = 1/2": [58, 69, 72, 81, 83, 90, 102, 103, 113, 130, 130, 139, 142, 146, 151, 157, "…", 1128, 1149, 1157, 1209, 1232]}, "(0, ζ, 0)": {"ζ = 0": [0, 0, 0, 71, 85, 93, 99, 105, 114, 114, 125, 134, 144, 147, 152, 157, 159, "…", 1133, 1154, 1175, 1178, 1219], "ζ = 1/4*": [34, 44, 54, 76, 83, 88, 95, 103, 108, 113, 125, 132, 135, 141, 149, "…", 1139, 1155, 1175, 1183, 1220], "ζ = 1/2": [41, 58, 67, 78, 80, 86, 94, 101, 101, 119, 121, 128, 135, 144, 146, "…", 1146, 1152, 1175, 1188, 1220]}, "(0, 0, ζ)": {"ζ = 0": [0, 0, 0, 71, 84, 91, 99, 105, 114, 115, 125, 134, 145, 146, 152, 157, 160, "…", 1133, 1154, 1167, 1178, 1223], "ζ = 1/4*": [44, 45, 57, 77, 83, 88, 102, 105, 113, 116, 120, 124, 131, 135, 145, "…", 1136, 1150, 1163, 1181, 1228], "ζ = 1/2": [62, 66, 72, 79, 81, 89, 93, 98, 109, 111, 118, 123, 129, 137, 142, "…", 1145, 1146, 1153, 1182, 1233]}}, "density_of_states": {"bin_width_cm-1": 100, "percent_of_modes": [6, 16, 15, 11, 12, 11, 6, 0, 3, 4, 9, 5, 1]}, "mean_frequency_cm-1": 490, "mean_frequency_by_element_cm-1": {"Cu": 170, "Mn": 314, "P": 630, "O": 511}, "debye_temperature_of_the_mean_frequency_K": 940, "widest_gap_cm-1": 143, "branch_groups": [{"branches": 78, "range_cm-1": [0, 610], "kinetic_energy_percent": {"O": 65, "Mn": 14, "P": 13}}, {"branches": 6, "range_cm-1": [622, 683], "kinetic_energy_percent": {"O": 63, "P": 27}}, {"branches": 2, "range_cm-1": [826, 863], "kinetic_energy_percent": {"O": 70, "P": 29}}, {"branches": 2, "range_cm-1": [887, 913], "kinetic_energy_percent": {"O": 72, "P": 27}}, {"branches": 20, "range_cm-1": [940, 1242], "kinetic_energy_percent": {"O": 73, "P": 26}}], "zero_point_energy_meV_per_atom": 91.1, "vibrational_free_energy_meV_per_atom": {"50 K": 91, "100 K": 90, "200 K": 82, "298 K": 69, "600 K": -4, "1000 K": -152}, "vibrational_entropy_J_per_K_mol_atoms": {"50 K": 1.1, "100 K": 3.9, "200 K": 10.4, "298 K": 16.1, "600 K": 29.5, "1000 K": 41.1}, "isochoric_heat_capacity_J_per_K_mol_atoms": {"50 K": 2.3, "100 K": 6.3, "200 K": 12.5, "298 K": 16.3, "600 K": 21.6, "1000 K": 23.6}, "isochoric_specific_heat_at_298_K_J_per_g_K": 0.639, "mean_on_site_force_constant_N_per_m": {"Cu": 147, "Mn": 414, "P": 948, "O": 352}, "rms_displacement_along_one_axis_at_298_K_Å": {"Cu": 0.094, "Mn": 0.073, "P": 0.071, "O": 0.105}, "rms_displacement_along_one_axis_at_0_K_Å": {"Cu": 0.045, "Mn": 0.038, "P": 0.039, "O": 0.06}, "rms_displacement_by_axis_at_298_K_Å": {"Cu": {"a": 0.072, "b": 0.113, "c": 0.094}, "Mn": {"a": 0.065, "b": 0.071, "c": 0.07}, "P": {"a": 0.068, "b": 0.067, "c": 0.067}, "O": {"a": 0.101, "b": 0.103, "c": 0.102}}}, "structure": {"cell": {"a": 8.076, "b": 8.341, "c": 8.351, "alpha": 60.43, "beta": 61.3, "gamma": 87.26}, "sites": [["Cu", "1a", 0, 0, 0], ["Cu", "1e", 0.5, 0.5, 0], ["Mn", "2i", 0.0603, 0.3525, 0.2953], ["Mn", "2i", 0.4307, 0.1385, 0.7166], ["P", "2i", 0.2425, 0.0472, 0.1985], ["P", "2i", 0.2601, 0.7627, 0.7699], ["P", "2i", 0.2755, 0.4763, 0.4661], ["O", "2i", 0.0552, 0.689, 0.8366], ["O", "2i", 0.0729, 0.8843, 0.3946], ["O", "2i", 0.0945, 0.4917, 0.6326], ["O", "2i", 0.2228, 0.0931, 0.9991], ["O", "2i", 0.2365, 0.919, 0.8298], ["O", "2i", 0.2533, 0.2324, 0.1964], ["O", "2i", 0.2623, 0.4888, 0.2817], ["O", "2i", 0.2939, 0.2725, 0.5902], ["O", "2i", 0.3347, 0.6072, 0.8909], ["O", "2i", 0.392, 0.8651, 0.5234], ["O", "2i", 0.4444, 0.0147, 0.1518], ["O", "2i", 0.4547, 0.6338, 0.3488]], "relaxed_in": "r²SCAN+U (U = 1.7 eV on Mn)", "starting_structure": "a calculated one from the Alexandria database"}, "ground_state": {"method": "r²SCAN+U", "program": "dft", "energy_above_hull_meV_per_atom": 50, "magnetic_order": "ferrimagnetic", "kind_of_order_is_decided_in_this_method": false}, "notes_on_the_results": {"notes": ["The zone's boundary is listed only where a wave doubles the cell. The softest mode there has 53% of its kinetic energy on O, 22% on P and 18% on Mn. O moves furthest.", "Its d or f orbitals are ordered, and how its modes split depends on which of their states the search found.", "The remaining notes are on the crystal's structure and ground state.", "The crystal's relaxation moved far from the starting structure.", "The crystal's relaxation began in space group R-3c with 36 atoms in the primitive cell, and didn't keep that symmetry.", "The magnetic order is undecided, since the lowest states are too close to rank with confidence.", "The crystal has moments on Cu, which has no U, and in our tests on such compounds the gap in r²SCAN+U was typically a third of HSE06's."]}, "run_times": {"this_property": ["r²SCAN+U single point, 502 runs (spin-polarised): from 93 s (36 atoms, 192 k-points) to 17 min (72 atoms, 96 k-points) on 16 vCPUs, summing to 50 h.", "PBEsol+U single point, 4 runs (36 atoms, spin-polarised): from 15 s (3×3×3 k-mesh) to 88 s (192 k-points) on 16 vCPUs, summing to 2.8 min.", "PBEsol+U search for the lowest filling of the orbitals (36 atoms, 8 k-points, spin-polarised, light settings): 33 s on 4 vCPUs (Intel Xeon).", "PBEsol+U relaxation (36 atoms, 48 k-points, spin-polarised, 8 steps): 61 s on 16 vCPUs (AMD EPYC).", "PBEsol+U single point with band energies, 2 runs (36 atoms, 5×5×5 k-mesh, spin-polarised): 51 s (bands at 66 k-points) and 2.6 min (bands at 232 k-points) on 16 vCPUs (Intel Xeon).", "PBEsol+U DFPT permittivity and Born charges with their ground state (36 atoms, 4×4×4 k-mesh, further k-points of its own for the field's response, spin-polarised): 5.2 min on 16 vCPUs (Intel Xeon).", "phonopy, phonon spectrum and thermal properties from given force constants (36 atoms): 21 s on 4 vCPUs (AMD EPYC).", "phonopy, phonon density of states from given force constants (36 atoms): 8 s on 4 vCPUs (AMD EPYC).", "phonopy, phonon dispersion from given force constants (36 atoms): 1 s on 4 vCPUs (AMD EPYC).", "Together these used 797 vCPU-hours."]}}